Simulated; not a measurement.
{"formula": "Sr12Co10O27", "space_group": "P1", "property": "magnetic ordering temperature, exchange couplings and magnons", "method": {"name": "r²SCAN linear response, with a classical Monte Carlo", "program": "The DFT code and UppASD 6.0.2", "known_error": "On insulators it came within a fifth of the measured ordering temperature for 10 of 16 in our first test, but within a quarter for only 3 of 11 in a second, where it gave 0.5 to 5 times the measured one."}, "notes": ["These values belong to the calculated collinear order, which may well not be the real one, and another order would have others.", "The spins are turned slightly, with all the electrons free to relax, and the energy is mapped on E = −Σ J e·e over pairs of unit vectors, so a positive J favours parallel spins.", "The response is on a k-mesh of 60 points, with 502 empty bands and a smearing of 0.05 eV.", "The response leaves out the U with which the crystal was relaxed.", "The model leaves out anisotropy, which can hold a collinear order against a small gain.", "The Curie–Weiss temperature is much rougher than an ordering temperature, and can have the wrong sign where couplings compete.", "A coupling's neighbours are the number of such pairs that an atom of its first site has, on average.", "An element's sites are numbered as they come in the structure.", "The remaining notes are on the crystal's structure and ground state.", "In our tests on oxides, the gap in r²SCAN with a U missed measured ones by 0.5 eV on average, and was about as often too wide as too narrow.", "r²SCAN+U can choose the wrong magnetic order, or give one to a crystal that really has none."], "caution": "Some of these results are doubtful; see the notes after them.", "structure": {"cell": {"a": 9.384, "b": 9.422, "c": 10.043, "alpha": 90.31, "beta": 117.68, "gamma": 119.58}, "sites": [["Sr", "1a", 0, 0, 0], ["Sr", "1a", 0.0051, 0.4994, 0.499], ["Sr", "1a", 0.187, 0.9157, 0.7448], ["Sr", "1a", 0.1836, 0.4097, 0.2489], ["Sr", "1a", 0.3546, 0.137, 0.5079], ["Sr", "1a", 0.374, 0.649, 0.0143], ["Sr", "1a", 0.4484, 0.5478, 0.7365], ["Sr", "1a", 0.465, 0.055, 0.2408], ["Sr", "1a", 0.627, 0.2708, 0.0093], ["Sr", "1a", 0.6368, 0.7833, 0.4992], ["Sr", "1a", 0.8191, 0.6968, 0.2562], ["Sr", "1a", 0.8214, 0.1841, 0.7461], ["Co", "1a", 0.0343, 0.6674, 0.0599], ["Co", "1a", 0.2176, 0.2524, 0.8336], ["Co", "1a", 0.2221, 0.7573, 0.3379], ["Co", "1a", 0.4066, 0.3446, 0.1238], ["Co", "1a", 0.4142, 0.849, 0.6267], ["Co", "1a", 0.6022, 0.4417, 0.4131], ["Co", "1a", 0.6045, 0.9423, 0.9163], ["Co", "1a", 0.7936, 0.5439, 0.6909], ["Co", "1a", 0.8227, 0.0452, 0.2128], ["Co", "1a", 1.0014, 0.1475, 0.5358], ["O", "1a", 0.1133, 0.3567, 0.6903], ["O", "1a", 0.1258, 0.8725, 0.2023], ["O", "1a", 0.1596, 0.3112, 0.9812], ["O", "1a", 0.1656, 0.8128, 0.4823], ["O", "1a", 0.2848, 0.7085, 0.1919], ["O", "1a", 0.2869, 0.2105, 0.6931], ["O", "1a", 0.3015, 0.1351, 0.9798], ["O", "1a", 0.307, 0.6416, 0.4789], ["O", "1a", 0.3432, 0.7419, 0.7685], ["O", "1a", 0.3442, 0.2417, 0.272], ["O", "1a", 0.4778, 0.4522, 0.9816], ["O", "1a", 0.4798, 0.9542, 0.4807], ["O", "1a", 0.5118, 0.5509, 0.2694], ["O", "1a", 0.521, 0.0605, 0.7715], ["O", "1a", 0.5343, 0.9839, 0.0565], ["O", "1a", 0.5391, 0.4902, 0.5593], ["O", "1a", 0.6567, 0.3799, 0.2692], ["O", "1a", 0.6606, 0.8818, 0.768], ["O", "1a", 0.7095, 0.838, 0.06], ["O", "1a", 0.71, 0.3383, 0.5707], ["O", "1a", 0.8219, 0.9435, 0.37], ["O", "1a", 0.8553, 0.6512, 0.5461], ["O", "1a", 0.8564, 0.1463, 0.0601], ["O", "1a", 0.9583, 0.5444, 0.1813], ["O", "1a", 0.9657, 0.047, 0.6878], ["O", "1a", 0.9941, 0.2504, 0.3775], ["O", "1a", 0.9726, 0.712, 0.8752]], "relaxed_in": "r²SCAN+U (U = 2.3 eV on Co)", "starting_structure": "a calculated one from the Materials Project"}, "values": {"curie_temperature_K": null, "mean_field_temperature_K": null, "curie_weiss_temperature_K": -350, "model_keeps_the_order": false, "magnon_bandwidth_meV": null, "mean_spins_with_what_they_induce_μB": {"Co1": 3.66, "Co8": 3.66, "Co9": 1.97, "Co10": 1.96}, "chief_couplings": [{"pair": "Co9–Co10", "distance_Å": 2.75, "neighbours": 1, "spins": "opposed", "J_meV": -1.4}, {"pair": "Co1–Co8", "distance_Å": 3.13, "neighbours": 1, "spins": "opposed", "J_meV": -116.1}, {"pair": "Co1–Co8", "distance_Å": 7.65, "neighbours": 1, "spins": "opposed", "J_meV": 0.16}, {"pair": "Co1–Co8", "distance_Å": 7.65, "neighbours": 1, "spins": "opposed", "J_meV": 0.07}, {"pair": "Co1–Co9", "distance_Å": 5.36, "neighbours": 1, "spins": "opposed", "J_meV": -0.31}, {"pair": "Co8–Co10", "distance_Å": 5.49, "neighbours": 1, "spins": "opposed", "J_meV": -0.6}]}, "ground_state": {"method": "r²SCAN+U", "program": "dft", "energy_above_hull_meV_per_atom": 12, "magnetic_order": "ferrimagnetic"}, "notes_on_the_results": {"notes": ["In this calculation it is an insulator, with a gap of 0.24 eV. That is judged on a k-mesh, between whose points so narrow a gap may close. The moments on Co3 (0.19 μB), Co6 (0.20 μB), O2 (0.19 μB), O5 (0.20 μB), O6 (0.11 μB), O15 (0.10 μB), O16 (0.20 μB), O20 (0.20 μB), O22 (0.19 μB) and O24 (0.21 μB) count as induced, and not as spins.", "All of one atom's couplings add up to: Co1 +116, Co8 +116, Co9 +1.58, Co10 +2.11 meV. In such a sum each counts as positive where it favours this order. The model fades them out between 7 and 14 Å, and each sum is of the faded ones, though the chief couplings are given whole. In the model, parallel spins lie 59 meV per spin above this order, with the structure held.", "Cooled in UppASD, the model ends in a spiral or canted state, 0.21 meV per spin below this order. That gain is 0.7% of the cooled state's energy. In that state the Co1–Co10 pairs at 7.15 Å that are parallel in this order have a mean cosine of −0.79, and the Co1–Co8 pairs at 7.65 Å that are opposed in this order have a mean cosine of +0.88.", "In a classical Monte Carlo (UppASD) it is disordered even at a twenty-fifth of the 451 K of mean field, so no ordering temperature or magnons are given. Its couplings of over a twentieth of the strongest join the spins only into small groups.", "With the same couplings, quantum spins that all had one S would have mean-field and Curie–Weiss temperatures (S + 1)/S times as large as these classical ones. But the model's moments differ in size, and if the real spins do too, no such factor holds.", "The remaining notes are on the crystal's structure and ground state.", "Its opposed Co moments are equal, as in an antiferromagnet, and it counts as ferrimagnetic only because no symmetry relates their sites."]}, "run_times": {"this_property": ["r²SCAN single point (49 atoms, 3×3×3 k-mesh, spin-polarised, light settings): 76 s on 16 vCPUs (AMD EPYC).", "r²SCAN single point with exchange couplings (49 atoms, 60 k-points, spin-polarised): 37 min on 32 vCPUs (AMD EPYC).", "UppASD, classical Heisenberg Monte Carlo temperature scan with the model's ground state (4 spins and 134 couplings per cell, supercells of some thousands of spins): 25 s on 16 vCPUs (AMD EPYC).", "Together these used 20 vCPU-hours."]}}